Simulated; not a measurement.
{"formula": "FePO4", "space_group": "P3_121", "property": "lattice thermal conductivity", "of": {"temperature_K": 600}, "method": {"name": "the phonons' Boltzmann equation with three-phonon, four-phonon and isotope scattering but none by spins, and wave-like tunnelling between branches, on forces from r²SCAN+U", "program": "The DFT code, phono3py 4.13 and FourPhonon 1.3, with our own scripts for the force constants", "known_error": "In our tests near 300 K, some in PBEsol, crystals that were too anharmonic for this method or had imaginary modes came out at 0.3 to 4 times the measured value."}, "notes": ["The forces are those of the antiferromagnetic state that was calculated, at 0 K. Heat that the spins carry is left out, and so is their scattering of phonons. That scattering would lower the lattice's part, above all where the spins are disordered. In our test at 300 K, MnF₂, MnO and MnTe, and NiO and Fe₂O₃ with a U, came out at 0.7 to 1.4 times their measured conductivities, but Cr₂O₃ at 3.4 times.", "An element's sites are numbered in the order in which the structure lists them.", "Wavevectors q are in the reciprocal axes of the conventional cell.", "The remaining notes are on the crystal's structure and ground state.", "A real form can lie above another if it is made at high pressure or temperature. DFT can also misrank two forms, as r²SCAN puts rutile above anatase, and hcp Co above bcc.", "In our tests on oxides, the gap in r²SCAN with a U missed measured ones by 0.5 eV on average, and was about as often too wide as too narrow.", "r²SCAN+U can choose the wrong magnetic order, or give one to a crystal that really has none."], "caution": "Some of these results are doubtful; see the notes after them.", "structure": {"cell": {"a": 5.044, "c": 11.308}, "sites": [["Fe", "3a", 0.4571, 0, "1/3"], ["P", "3b", 0.455, 0, "5/6"], ["O", "6c", 0.0969, 0.6799, 0.2708], ["O", "6c", 0.1444, 0.7348, 0.7931]], "relaxed_in": "r²SCAN+U (U = 2.5 eV on Fe)", "starting_structure": "a measured one from the Crystallography Open Database"}, "values": {"conductivity_W_per_m_K": null}, "ground_state": {"method": "r²SCAN+U", "program": "dft", "energy_above_hull_meV_per_atom": 16, "magnetic_order": "antiferromagnetic"}, "notes_on_the_results": {"notes": ["The conductivity isn't settled, since the calculation gives its phonons a mean width of 13.1% of their frequencies, which is too wide for the method, whose limit is 8%. That width may be the method's error, since the crystal has stiff bonds, with phonons up to 1163 cm⁻¹, and where such bonds swing, as in a molecular ion, this method can overstate four-phonon scattering. Without four-phonon scattering, whose calculated rates are unsure once they are so high, the mean width would be 4.1%. The fitted force constants give no imaginary phonon.", "The solution itself came to 1.10 W/(m K), as a mean over directions. That and the figures below may be far off, and count as no values. In our tests, crystals that were too anharmonic mostly came out at 0.4 to 0.9 times their measured conductivities, but CuI at 4 times. The force constants were fitted to the forces in 40 randomly displaced supercells, with Born charges found by perturbation theory with PBEsol+U, on the crystal as relaxed in that, with a U of 3.5 eV on Fe.", "By direction, the solution came to 0.97 W/(m K) in the plane of a and b, and 1.36 along c.", "The heat capacity is 2.58 MJ/(m³ K). In displacements as large as classical thermal motion's, the cubic forces are 21% of the harmonic ones. The strongest bonds set that figure, which says little of a loosely held atom. Over all the modes, most of which carry little heat, the phonons' widths are on average 13.1% of their frequencies, and would be 4.1% without four-phonon scattering. Four-phonon collisions make 58% of the scattering of those that carry the heat.", "Half of the heat is carried by phonons below 47 cm⁻¹, and nine tenths below 219, in a spectrum that reaches 1163 and whose widest gap runs from 663 to 999. Half is carried by free paths of over 3.0 nm, in modes that hold 0.75% of the heat capacity. Half is carried by phonons that are faster than 2.2 km/s, and half by those that live longer than 1.3 ps. These medians follow whichever modes still carry the heat, so more scattering can raise them.", "By frequency, in steps of 50 cm⁻¹ from zero, the shares of the heat are 52, 23, 7, 5, 5, 1, 2 and 1%, with 4% above 400. By branch, counted from the lowest at each wavevector, the first 6 carry 18, 18, 26, 6, 6 and 2%, and the other 48 together 24%.", "These are the 8 modes with the largest shares of the heat on this mesh of 405 wavevectors, each with its number of equivalent wavevectors, its frequency, speed and lifetime, and their joint share: branch 3 at q = (1/9, 0, 0), ×6, 32 cm⁻¹, 3.8 km/s, 4.7 ps, 8.3%; branch 1 at q = (1/9, 0, 0), ×6, 18 cm⁻¹, 3.2 km/s, 4.8 ps, 6.0%; branch 3 at q = (0, 0, 1/5), ×2, 28 cm⁻¹, 4.6 km/s, 8.6 ps, 5.1%; branch 3 at q = (1/9, 0, 1/5), ×6, 46 cm⁻¹, 4.0 km/s, 3.0 ps, 4.8%; branch 2 at q = (0, 0, 1/5), ×2, 18 cm⁻¹, 2.9 km/s, 15 ps, 3.7%; branch 2 at q = (1/9, 1/9, 0), ×6, 43 cm⁻¹, 2.7 km/s, 4.5 ps, 2.9%; branch 3 at q = (0, 1/9, 1/5), ×6, 42 cm⁻¹, 4.1 km/s, 1.1 ps, 1.9%; branch 1 at q = (1/9, 0, 1/5), ×6, 18 cm⁻¹, 2.2 km/s, 3.8 ps, 1.9%. The modes nearest Γ also stand for the longer waves that the mesh misses, so their shares, and those of the lowest frequencies, depend on the mesh. The four-phonon rates are sampled at random, so the lifetime and share of a mode that is scattered mostly that way can be far off.", "It would be 82% higher without four-phonon scattering, the same with one isotope of each element, and the same by relaxation times, which treat every collision as resisting the flow. Tunnelling between modes gives 64% of it, or 0.70 W/(m K), which is left out of the shares of the heat above. Our own correction for the longest sound waves, which phono3py's mesh samples poorly, gives 5% of the conductivity. In grains of 100 nm, whose walls scatter every phonon, it is 1.06 W/(m K), or 96% as much. That includes 0.70 W/(m K) of tunnelling, which was calculated again with the walls' scattering added to the modes' widths. Of the heat in those grains, tunnelling aside, half is carried below 52 cm⁻¹ and nine tenths below 229, and the lowest three branches carry 58%. With tunnelling, the conductivity within such a grain is 0.94 W/(m K) along a, 0.94 along b and 1.31 along c. Tunnelling isn't calculated again for the mean values without four-phonon scattering and with one isotope of each element, but is held at 0.70 W/(m K).", "By the fitted force constants, the lowest optical mode at Γ is 42 cm⁻¹, moving the atoms mostly perpendicular to c, with 52% of its kinetic energy on O (28% on O2 and 24% on O1), 32% on Fe and 17% on P; and the lowest mode of the waves that double the cell, at A, is 32 cm⁻¹, moving the atoms mostly perpendicular to c, with 45% of its kinetic energy on O (23% on O2 and 22% on O1), 36% on Fe and 19% on P. Under 40 cm⁻¹ the fit can be off by tens of cm⁻¹, and can hide a weak instability. A mode can be low because its atoms are heavy, so these shares needn't show which atom is held most loosely.", "At 600 K its phonons are strongly damped. Heat then also shifts their frequencies, which is left out, and can change the value by a third or more. The widths and the four-phonon share may be too high, and the conductivity too low, since the crystal has stiff bonds, with phonons up to 1163 cm⁻¹, and where such bonds swing, as in a molecular ion, this method can overstate four-phonon scattering.", "A separate calculation of its harmonic spectrum, by frozen waves, found no imaginary mode at its own wavevectors.", "The remaining notes are on the crystal's structure and ground state.", "The crystal lies 16 meV per atom above another structure of this formula, one from the Materials Project in space group P-1."]}, "run_times": {"this_property": ["Drawing of randomly displaced supercells: 4 s on 4 vCPUs (AMD EPYC).", "r²SCAN+U single point, 44 runs (spin-polarised): from 24 s (108 atoms, 4 k-points) to 93 s (180 atoms, 4 k-points) on 16 vCPUs (AMD EPYC), summing to 38 min.", "PBEsol+U single point (36 atoms, 25 k-points, spin-polarised): 19 s on 4 vCPUs (AMD EPYC).", "PBEsol+U single point (36 atoms, 144 k-points, spin-polarised): 19 s on 16 vCPUs (AMD EPYC).", "PBEsol+U relaxation (36 atoms, 25 k-points, spin-polarised, 6 steps): 14 s on 16 vCPUs (AMD EPYC).", "PBEsol+U single point with band energies, 2 runs (36 atoms, 144 k-points, spin-polarised): 33 s (bands at 14 k-points) and 46 s (bands at 33 k-points) on 16 vCPUs (AMD EPYC).", "PBEsol+U DFPT permittivity and Born charges with their ground state (36 atoms, 36 k-points, further k-points of its own for the field's response, spin-polarised): 52 s on 16 vCPUs (AMD EPYC).", "phono3py and FourPhonon, phonon Boltzmann transport with three-phonon scattering and randomly sampled four-phonon processes, after a fit of force constants to given forces (18 atoms, 405 three-phonon q-points): 4.7 min on 16 vCPUs (AMD EPYC).", "Together these used 12 vCPU-hours."]}}